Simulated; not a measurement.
{"formula": "BaCa2Zn", "space_group": "P4mm", "property": "electric field gradients and quadrupole couplings", "method": {"name": "r²SCAN", "program": "dft", "known_error": "These runs use the DFT code's usual PAW data, as the ground state did."}, "notes": ["The gradients are for atoms at rest. Vzz is the tensor's principal value of largest size. A coupling is the size of eQVzz/h, for the isotope's tabulated quadrupole moment Q (Stone, IAEA, INDC(NDS)-0833, 2021). A site's number counts its element's sites in the structure's order.", "The gradients are those of the magnetic state, whose order, uneven filling of the orbitals or slight distortion can give a site a gradient or an asymmetry that the structure's symmetry forbids. Where it makes a site's atoms differ, the largest is given. An NQR line leaves out the hyperfine field of that order, which would split it.", "The remaining notes are on the crystal's structure and ground state.", "r²SCAN can give a metal moments that are too large, or that the real one lacks, and can choose the wrong order."], "caution": "Some of these results are doubtful; see the notes after them.", "structure": {"cell": {"a": 3.932, "c": 9.848}, "sites": [["Ba", "1a", 0, 0, 0], ["Ca", "1a", 0, 0, 0.3716], ["Ca", "1b", 0.5, 0.5, 0.6539], ["Zn", "1b", 0.5, 0.5, 0.2206]], "relaxed_in": "r²SCAN", "starting_structure": "a calculated one from the Alexandria database"}, "values": {"sites": {"Ba": {"Vzz_1e21_V_per_m2": -6.07, "asymmetry": 0.0, "isotope": "137Ba", "quadrupole_coupling_size_MHz": 34.6, "highest_NQR_line_MHz": 17.3}, "Ca1": {"Vzz_1e21_V_per_m2": 1.71, "asymmetry": 0.0, "isotope": "43Ca", "quadrupole_coupling_size_MHz": 1.69, "highest_NQR_line_MHz": 0.362}, "Ca2": {"Vzz_1e21_V_per_m2": -0.62, "asymmetry": 0.0, "isotope": "43Ca", "quadrupole_coupling_size_MHz": 0.609, "highest_NQR_line_MHz": 0.131}, "Zn": {"Vzz_1e21_V_per_m2": 0.24, "asymmetry": 0.0, "Vzz_axis": "along c", "isotope": "67Zn", "quadrupole_coupling_size_MHz": 0.71, "highest_NQR_line_MHz": 0.213}}}, "ground_state": {"method": "r²SCAN", "program": "dft", "energy_above_hull_meV_per_atom": null, "magnetic_order": "ferrimagnetic"}, "notes_on_the_results": {"notes": ["At Zn, a coarser mesh of k-points changes the gradient by 6%.", "At Ba, Ca1 and Ca2, a coarser mesh of k-points may change the gradient by up to a quarter, or by 0.04 × 10²¹ V/m² where it is small.", "The remaining notes are on the crystal's structure and ground state.", "We don't give the energy above the hull, which is in doubt."]}, "run_times": {"this_property": ["r²SCAN single point with electric field gradients (4 atoms, 6,272 k-points, spin-polarised): 6.7 min on 4 vCPUs (Intel Xeon).", "r²SCAN single point with electric field gradients on a coarser k-mesh as a check (4 atoms, 2,700 k-points, spin-polarised): 5.5 min on 4 vCPUs (Intel Xeon).", "Together these used 49 vCPU-minutes."]}}